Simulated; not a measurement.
{"formula": "K2HfBr4Cl2", "space_group": "C2/m", "property": "relaxed structure and formation energy", "method": {"name": "r²SCAN+rVV10", "program": "dft"}, "notes": ["A learned potential took the relaxation's first steps, and DFT finished it. No distortion of lower symmetry was looked for, except any that an order of spins or orbitals brings, so the crystal may be unstable against one.", "The values with spin–orbit coupling rest on a further run, with no atom moved. All the others leave it out.", "The hull is built from a list of measured and predicted phases of these elements, in the same method. Most of those were relaxed by a learned potential and then loosely by DFT, which in a few left the potential's cell as it was.", "In our tests the cohesive energies of 22 transition metals missed by 0.4 eV per atom on average, and a compound carries its elements' errors in proportion.", "The formation energy is relative to bcc K, hcp Hf, solid Br₂ and Cl₂ molecules.", "Our list of phases has no other structure of this formula, so none was compared.", "The gap of a halide in r²SCAN+rVV10 is typically 25 to 35% too narrow, by our tests."], "structure": {"cell": {"a": 12.376, "b": 7.379, "c": 7.495, "beta": 127.69}, "sites": [["K", "4i", 0.2481, 0, 0.7659], ["Hf", "2a", 0, 0, 0], ["Br", "8j", 0.0357, 0.249, 0.2795], ["Cl", "4i", 0.2438, 0, 0.182]], "relaxed_in": "r²SCAN+rVV10", "before_relaxation": {"source": "a calculated one from the Alexandria database", "space_group": "C2/m", "cell": {"a": 12.9, "b": 7.617, "c": 7.636, "beta": 125.82}, "sites": [["K", "4i", 0.2466, 0, 0.7504], ["Hf", "2a", 0, 0, 0], ["Br", "8j", 0.04, 0.2436, 0.2779], ["Cl", "4i", 0.228, 0, 0.1512]]}}, "values": {"formation_energy_eV_per_atom": -1.987, "energy_above_hull_meV_per_atom": 6, "cohesive_energy_eV_per_atom": 3.88, "band_gap_eV": 3.61, "gap_is_direct": true, "least_direct_gap_eV": 3.61, "density_g_per_cm3": 3.97, "volume_Å3_per_atom": 30.09, "magnetic_order": "none", "formation_energy_with_spin_orbit_eV_per_atom": -1.984, "band_gap_with_spin_orbit_eV": 3.54, "least_direct_gap_with_spin_orbit_eV": 3.54, "dimensions_of_bonding": 3, "is_polar": false, "nearest_neighbours_Å": {"Hf–Cl": 2.43, "Hf–Br": 2.61, "K–Cl": 3.15}, "neighbours": {"K": "3 Cl (1 at 3.15 and 2 at 3.70 Å) and 8 Br (4 at 3.44, 2 at 3.76 and 2 at 3.79 Å) [1 more Cl at 4.34 Å]", "Hf": "2 Cl at 2.43 Å and 4 Br at 2.61 Å [HfCl₂Br₄ octahedron]", "Br": "1 Hf at 2.61 Å and 4 K (2 at 3.44, 1 at 3.76 and 1 at 3.79 Å)", "Cl": "1 Hf at 2.43 Å and 3 K (1 at 3.15 and 2 at 3.70 Å)"}, "lowest_mixture_of_other_formulas": [{"formula": "K2HfBr6", "space_group": "P2_1/c", "share_of_atoms": 0.667, "formation_energy_eV_per_atom": -1.826, "structure_is_from": "Alexandria"}, {"formula": "K2HfCl6", "space_group": "P2_1/c", "share_of_atoms": 0.333, "formation_energy_eV_per_atom": -2.324, "structure_is_from": "Alexandria"}], "energy_above_that_mixture_meV_per_atom": 6}, "notes_on_the_results": {"notes": ["No moments survive from a start with parallel spins.", "The band gap is direct, at Γ."], "on_the_method": {"known_error": "On compounds with a large volume per atom in our tests, it missed measured formation enthalpies by 0.06 eV per atom and volumes by 1.7% on average. Its competing phases and elements may have used any of our builds. Put on one zero, their energies agreed within 0.13 meV per atom in nine of ten, but about one magnetic run in fifty ended in another state."}}, "run_times": {"relaxation_and_ground_state": ["The learned potential PET-MAD, first guess at the structure, which DFT may not use (9 atoms): 11 s on 4 vCPUs (AMD EPYC).", "r²SCAN+rVV10 single point, 3 runs (9 atoms): from 9 s (144 k-points) to 14 s (36 k-points, spin-polarised) on 4 vCPUs (AMD EPYC), summing to 32 s.", "r²SCAN+rVV10 relaxation (9 atoms, 36 k-points, 6 steps): 6 s on 16 vCPUs (AMD EPYC).", "r²SCAN+rVV10 single point with band energies (9 atoms, 36 k-points, bands at 77 k-points): 15 s on 16 vCPUs (Intel Xeon).", "r²SCAN+rVV10 single point with band energies (9 atoms, 36 k-points, bands at 5 k-points): 5 s on 4 vCPUs (AMD EPYC).", "r²SCAN+rVV10+SOC single point with band energies (9 atoms, 24 k-points, bands at 8 k-points): 7 s on 16 vCPUs (Intel Xeon).", "Together these used 11 vCPU-minutes."]}}